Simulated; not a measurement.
{"formula": "Ba2InSbS5", "space_group": "Cmc2_1", "property": "lattice thermal conductivity", "of": {"temperature_K": 300}, "method": {"name": "harmonic phonons by finite displacements in r²SCAN+rVV10", "program": "Our DFT code for the forces and phonopy 4.13 for the interpolation, with our own scripts for the force constants and sums", "known_error": "In our tests of r²SCAN, 11 of 136 crystals with a measured structure had an imaginary mode, and in 7 crystals whose lowest mode was at 20i to 73i cm⁻¹, VASP's lay within 9 cm⁻¹ of it."}, "notes": ["Wavevectors q are in the reciprocal axes of the conventional cell.", "The values leave out spin–orbit coupling.", "The remaining notes are on the crystal's structure and ground state.", "The gap in r²SCAN+rVV10 is typically 20 to 30% too narrow, by our tests."], "values": {"conductivity_W_per_m_K": null}, "structure": {"cell": {"a": 4.148, "b": 18.252, "c": 12.728}, "sites": [["Ba", "4a", 0, 0.1127, 0], ["Ba", "4a", 0, 0.131, 0.3808], ["In", "4a", 0, 0.4413, 0.2404], ["Sb", "4a", 0, 0.2189, 0.6664], ["S", "4a", 0, 0.0419, 0.6339], ["S", "4a", 0, 0.2833, 0.0289], ["S", "4a", 0, 0.3131, 0.3197], ["S", "4a", 0, 0.3528, 0.6877], ["S", "4a", 0, 0.4959, 0.909]], "relaxed_in": "r²SCAN+rVV10", "starting_structure": "a calculated one from the Alexandria database"}, "ground_state": {"method": "r²SCAN+rVV10", "program": "our DFT code", "energy_above_hull_meV_per_atom": 10, "magnetic_order": "none"}, "notes_on_the_results": {"notes": ["No conductivity was calculated, since the Boltzmann equation needs every phonon to be real.", "There are imaginary modes at 6 of the 6 wavevectors that were calculated. The lowest calculated mode is 92i cm⁻¹ at q = (1/2, 1/2, 1/2). It has 63% of its kinetic energy on S and 33% on Sb. S moves furthest. So the crystal would distort at 0 K, unless zero-point motion prevents it. Heat can make such a structure stable, which harmonic phonons can't show."]}, "run_times": {"this_property": ["Our DFT code, r²SCAN+rVV10 single point, 145 runs: from 11 s (18 atoms, 64 k-points) to 44 s (36 atoms, 32 k-points) on 16 vCPUs, summing to 59 min.", "Our DFT code, r²SCAN DFPT permittivity and Born charges with their ground state (18 atoms, 40 k-points, further k-points of its own for the field's response): 44 s on 16 vCPUs (AMD EPYC).", "phonopy, phonon spectrum and thermal properties from given force constants (18 atoms): 4 s on 4 vCPUs (AMD EPYC).", "phonopy, phonon density of states from given force constants (18 atoms): 2 s on 4 vCPUs (AMD EPYC).", "Together these used 16 vCPU-hours."]}}